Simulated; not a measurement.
{"material": "amorphous SiO₂/largely crystalline HfO₂ with an oxide layer of 50% Gd and 50% Tm", "family": "dipole layers between amorphous silica and largely crystalline hafnia", "design": {"dopant": "Tm", "codopant": "Gd", "share": 50}, "added_cations_1e14_per_cm2": {"Gd": 3.63, "Tm": 3.63}, "method": "Learned potentials made this structure. NEP89 quenched the two films, and PET-MAD relaxed them, and then, with every mass set to 25 u, melted the middle of the stack at 5000 K, held it at 3200 K for 4.5 ps, cooled it to 1400 K in 9 ps and then to 100 K, and relaxed it. r²SCAN in VASP at 420 eV (PAW, Γ point, dipole correction) then relaxed it for up to 12 steps, towards 0.12 eV/Å. Atoms tagged 0 stayed where the potentials put them, and those tagged 2 moved as one body. A threshold shift is the vacuum step of a blank, which is the same stack with a layer of HfO₂, less this stack's. The learned potential is poor for open 4f shells, so it melted Y in place of Gd, and only the DFT relaxation tells the two apart. There Gd is trivalent, with its 4f electrons held in the core, so their levels are left out of the gap. The learned potential is poor for open 4f shells, so it melted Lu in place of Tm, and only the DFT relaxation tells the two apart. There Tm is trivalent, with its 4f electrons held in the core, so their levels are left out of the gap. Our DFT code has no PAW file of Eu, Gd or Yb with 4f in the core, so VASP calculated these cells. The undoped ones are our DFT code's.", "check_against_measurements": "This method missed its check: for six elements, differences between mean shifts were 0.32 V off, where 0.25 was allowed and predicting no change gives 0.44. That supports a large change's direction, and not its size. The other quantities are unchecked. Measured with Gd alone, in other stacks: about −0.35 V from a cap of unknown dose, though +0.11 V without the gate's silicon overlayer (Caraveo-Frescas et al., Applied Physics Letters, 2012). No measured shift was compared for Tm.", "limits": "There is no silicon channel, gate metal or fixed charge, and the layer was put at the interface by hand. The potentials have no explicit long-range electrostatics. PET-MAD's energies favour large dipoles more than r²SCAN's do, so it probably exaggerates differences between layers. The slab's free faces can set its gap. The melt's height is fixed by an assumed volume for each oxide, which the added thickness mostly repeats.", "note": "This is one small glass. Its step scatters from glass to glass by 0.6 to 1.2 V, depending on the layer, so only the mean of many is a prediction. A state's shares are of its weight inside VASP's PAW spheres, and another division would give other shares.", "caution": "Some of these results are doubtful; see the notes after them.", "zero_of_the_shifts": "The blank only adds HfO₂ to HfO₂, which should shift nothing, yet its vacuum step lies 0.26 ± 0.05 V from that of the stack with no layer, for an unknown cause. So the zero of these shifts is unsure by about that much, and those from the blank were mostly more negative than the measured ones.", "threshold_shift_of_all_cells_V": {"mean": -0.281, "standard_error": 0.082, "cells": 128, "mean_from_the_stack_with_no_layer": -0.016}, "r2SCAN": {"vacuum_step_hafnia_less_silica_eV": -0.386, "slab_gap_eV": 4.274, "highest_filled_state_shares": {"Si": 0.0, "O": 0.9, "Hf": 0.06, "Gd": 0.02, "Tm": 0.02}, "lowest_empty_state_shares": {"Si": 0.44, "O": 0.48, "Hf": 0.01, "Gd": 0.04, "Tm": 0.03}, "threshold_shift_V": -0.862, "largest_force_left_eV_per_angstrom": 0.249, "dopants": {"Gd": {"effective_coordination_number": 5.94, "oxygen_bond_angstrom": 2.327, "share_of_its_oxygens_on_Si": 0.38, "share_of_its_oxygens_on_Hf": 0.75}, "Tm": {"effective_coordination_number": 4.62, "oxygen_bond_angstrom": 2.192, "share_of_its_oxygens_on_Si": 0.42, "share_of_its_oxygens_on_Hf": 0.74}}, "Si_O_Si_bridges": 41, "oxygens_on_one_Si": 14, "O_O_bonds": 0}, "structure_from_the_learned_potentials": {"cell_angstrom": [10.5, 10.5, 29.0], "elements": "Si O O O O O O Si O Si O O Si O Si Si O O O O O O O Si O Si Si Si O Si O O Si O Si O O O Si Si O O O O O O Si Si O O O O O O Si Si O O O O O Si Si O O O O Si O Si O Si Hf O O Hf O O Hf Hf Hf O O Hf O O Hf O O O O O O Hf Hf O O Hf O O O O O O O O Hf O O Hf O O Hf Hf O O Hf O O O O O O Hf O Hf O O O Hf O O O Hf Hf Hf Hf O O O O O Hf Hf O O O Gd O O O Gd Gd O Tm O Tm O O Tm Gd O Tm O", "tags": "11101010101011101001100101010110001111101001011000011100110100110100000121111222111222112121221211121112111222122122121122212111121221212121222211111111111111111111", "positions_angstrom": [[6.453, 2.392, 14.474], [3.377, 3.374, 12.345], [4.492, 4.846, 16.572], [4.388, 4.452, 6.198], [10.207, 8.298, 12.305], [7.135, 4.186, 6.131], [10.113, 2.501, 12.089], [8.097, 5.47, 6.506], [5.483, 1.098, 14.761], [2.338, 1.19, 5.942], [6.466, 1.19, 9.958], [5.652, 2.505, 7.575], [5.27, 8.228, 9.622], [5.666, 3.098, 13.192], [0.888, 5.792, 11.431], [0.326, 8.301, 8.567], [5.262, 6.833, 10.485], [5.387, 7.601, 8.175], [7.51, 8.94, 7.109], [8.462, 10.163, 11.193], [10.081, 4.132, 19.169], [2.685, 3.723, 7.91], [7.8, 0.941, 7.699], [8.852, 5.165, 9.658], [9.202, 10.196, 5.553], [9.182, 2.921, 13.5], [0.176, 9.542, 5.885], [6.101, 4.956, 16.215], [9.549, 5.746, 5.805], [0.076, 3.109, 10.642], [1.976, 6.929, 11.426], [5.148, 8.707, 5.914], [6.307, 1.23, 8.347], [0.181, 9.492, 7.499], [2.712, 10.108, 10.045], [5.252, 4.297, 10.894], [9.587, 8.325, 9.659], [4.618, 5.726, 13.115], [5.944, 5.397, 9.961], [5.132, 10.328, 6.17], [0.473, 5.45, 12.979], [1.743, 5.409, 5.97], [5.978, 4.854, 8.412], [1.246, 4.222, 11.008], [0.517, 6.892, 7.777], [3.146, 1.22, 9.604], [4.734, 4.261, 12.44], [0.481, 6.482, 6.203], [0.49, 7.967, 5.417], [2.345, 2.781, 5.484], [3.814, 0.568, 5.624], [4.048, 9.186, 9.916], [1.587, 9.093, 9.394], [10.022, 5.98, 10.475], [2.765, 4.144, 6.34], [6.256, 7.944, 6.845], [7.488, 5.561, 10.399], [6.622, 9.05, 9.9], [8.501, 5.274, 8.082], [2.345, 1.69, 13.977], [6.557, 0.323, 5.507], [7.849, 10.387, 6.438], [6.882, 10.358, 10.846], [7.838, 7.726, 12.017], [1.267, 0.123, 5.313], [9.24, 3.619, 9.904], [5.297, 0.058, 7.796], [2.272, 2.344, 8.655], [1.971, 1.234, 7.526], [5.749, 4.013, 7.021], [7.004, 6.656, 6.226], [9.045, 8.609, 11.229], [10.085, 2.211, 23.252], [7.322, 0.377, 20.019], [3.222, 0.154, 16.46], [0.62, 5.668, 19.557], [7.562, 1.95, 17.896], [3.687, 3.96, 23.679], [2.244, 7.459, 22.157], [4.835, 5.708, 23.245], [3.312, 4.231, 18.292], [0.676, 9.827, 14.812], [6.889, 5.578, 17.539], [10.083, 5.71, 23.261], [6.085, 5.709, 21.66], [6.127, 0.458, 23.626], [6.488, 2.29, 19.46], [9.958, 7.316, 19.424], [8.935, 7.462, 23.688], [1.461, 8.759, 17.752], [8.938, 0.467, 23.687], [1.958, 0.337, 19.924], [8.936, 3.959, 23.682], [4.834, 9.206, 23.251], [0.489, 8.972, 19.595], [0.834, 9.204, 21.675], [7.946, 1.932, 13.956], [8.655, 0.292, 17.964], [0.878, 2.311, 9.505], [0.878, 3.962, 23.625], [6.855, 7.514, 19.845], [6.706, 9.514, 17.63], [2.165, 4.106, 19.996], [3.362, 9.207, 21.863], [1.82, 7.387, 14.848], [9.832, 0.112, 19.558], [3.137, 7.506, 18.22], [8.614, 2.212, 21.863], [0.878, 0.46, 23.625], [7.5, 7.461, 22.154], [4.027, 9.158, 13.822], [3.687, 7.458, 23.678], [10.086, 9.21, 23.262], [6.205, 5.589, 19.487], [8.613, 9.213, 21.876], [3.359, 5.709, 21.862], [4.811, 9.647, 15.58], [0.841, 2.209, 21.67], [1.936, 5.797, 17.885], [6.329, 6.155, 15.15], [0.833, 5.713, 21.674], [3.366, 2.208, 21.869], [6.128, 3.965, 23.626], [3.258, 0.515, 18.436], [3.687, 0.457, 23.682], [6.009, 9.382, 19.505], [4.978, 0.939, 19.185], [4.322, 6.118, 19.042], [4.096, 9.115, 18.956], [7.501, 0.462, 22.159], [2.039, 7.52, 20.045], [8.612, 5.712, 21.872], [6.127, 7.455, 23.621], [0.384, 8.303, 15.976], [7.498, 3.962, 22.154], [1.637, 3.548, 13.483], [4.834, 2.209, 23.258], [2.504, 10.308, 11.644], [6.088, 2.215, 21.675], [7.373, 4.032, 20.095], [0.877, 7.461, 23.635], [6.088, 9.205, 21.668], [2.249, 3.958, 22.153], [2.25, 0.458, 22.155], [6.556, 3.488, 15.665], [10.293, 1.289, 17.308], [4.173, 7.878, 16.467], [0.507, 2.224, 19.314], [5.891, 10.206, 12.11], [5.083, 3.712, 19.036], [2.39, 4.461, 14.913], [7.541, 7.689, 16.485], [1.768, 8.612, 12.962], [9.347, 7.131, 15.29], [5.905, 8.107, 12.974], [8.53, 4.361, 13.311], [3.587, 6.157, 15.024], [2.457, 2.382, 17.921], [9.269, 9.08, 17.048], [1.198, 1.172, 15.7], [4.054, 1.128, 12.811], [6.511, 8.785, 14.841], [9.078, 6.37, 13.369], [10.446, 2.778, 14.532]]}, "structure_after_r2SCAN": {"cell_angstrom": [10.5, 10.5, 29.0], "elements": "Si O O O O O O Si O Si O O Si O Si Si O O O O O O O Si O Si Si Si O Si O O Si O Si O O O Si Si O O O O O O Si Si O O O O O O Si Si O O O O O Si Si O O O O Si O Si O Si Hf O O Hf O O Hf Hf Hf O O Hf O O Hf O O O O O O Hf Hf O O Hf O O O O O O O O Hf O O Hf O O Hf Hf O O Hf O O O O O O Hf O Hf O O O Hf O O O Hf Hf Hf Hf O O O O O Hf Hf O O O Gd O O O Gd Gd O Tm O Tm O O Tm Gd O Tm O", "tags": "11101010101011101001100101010110001111101001011000011100110100110100000121111222111222112121221211121112111222122122121122212111121221212121222211111111111111111111", "positions_angstrom": [[6.534, 2.254, 14.306], [3.355, 3.383, 12.314], [4.69, 4.784, 16.208], [4.388, 4.452, 6.198], [10.209, 8.268, 12.269], [7.135, 4.186, 6.131], [10.157, 2.342, 11.995], [8.097, 5.47, 6.506], [5.565, 0.988, 14.656], [2.338, 1.19, 5.942], [6.482, 1.187, 9.955], [5.652, 2.505, 7.575], [5.289, 8.24, 9.611], [5.684, 2.984, 13.071], [0.841, 5.749, 11.443], [0.326, 8.301, 8.567], [5.289, 6.849, 10.49], [5.387, 7.601, 8.175], [7.51, 8.94, 7.109], [8.491, 10.14, 11.156], [10.137, 4.14, 18.907], [2.685, 3.723, 7.91], [7.8, 0.941, 7.699], [8.839, 5.132, 9.659], [9.202, 10.196, 5.553], [9.212, 2.746, 13.367], [0.176, 9.542, 5.885], [6.313, 4.863, 15.897], [9.549, 5.746, 5.805], [0.059, 3.058, 10.596], [1.98, 6.841, 11.423], [5.148, 8.707, 5.914], [6.307, 1.23, 8.347], [0.181, 9.492, 7.499], [2.719, 10.106, 10.001], [5.219, 4.283, 10.845], [9.595, 8.309, 9.643], [4.674, 5.649, 13.114], [5.937, 5.392, 9.955], [5.132, 10.328, 6.17], [0.428, 5.381, 12.983], [1.743, 5.409, 5.97], [5.978, 4.854, 8.412], [1.206, 4.179, 10.997], [0.517, 6.892, 7.777], [3.164, 1.228, 9.586], [4.746, 4.192, 12.397], [0.481, 6.482, 6.203], [0.49, 7.967, 5.417], [2.345, 2.781, 5.484], [3.814, 0.568, 5.624], [4.062, 9.19, 9.899], [1.614, 9.07, 9.358], [10.002, 5.952, 10.466], [2.765, 4.144, 6.34], [6.256, 7.944, 6.845], [7.475, 5.513, 10.406], [6.65, 9.057, 9.829], [8.501, 5.274, 8.082], [2.324, 1.637, 13.829], [6.557, 0.323, 5.507], [7.849, 10.387, 6.438], [6.916, 10.336, 10.814], [7.832, 7.686, 11.945], [1.267, 0.123, 5.313], [9.217, 3.581, 9.882], [5.297, 0.058, 7.796], [2.272, 2.344, 8.655], [1.971, 1.234, 7.526], [5.749, 4.013, 7.021], [7.004, 6.656, 6.226], [9.046, 8.573, 11.217], [10.175, 2.161, 22.936], [7.412, 0.32, 19.691], [3.364, 0.063, 16.27], [0.716, 5.643, 19.254], [7.529, 1.888, 17.598], [3.777, 3.91, 23.362], [2.334, 7.409, 21.841], [4.925, 5.658, 22.929], [3.38, 4.177, 17.929], [0.693, 9.812, 14.713], [6.977, 5.484, 17.286], [10.173, 5.66, 22.944], [6.175, 5.659, 21.344], [6.217, 0.408, 23.31], [6.502, 2.248, 19.172], [10.048, 7.268, 19.142], [9.025, 7.412, 23.371], [1.556, 8.784, 17.542], [9.028, 0.417, 23.371], [2.031, 0.274, 19.67], [9.026, 3.909, 23.366], [4.924, 9.156, 22.934], [0.518, 8.961, 19.326], [0.924, 9.154, 21.359], [7.984, 1.725, 13.747], [8.698, 0.306, 17.78], [0.868, 2.291, 9.454], [0.968, 3.912, 23.309], [6.881, 7.47, 19.432], [6.583, 9.524, 17.289], [2.26, 4.069, 19.649], [3.452, 9.157, 21.547], [1.808, 7.366, 14.787], [9.919, 0.124, 19.344], [3.194, 7.465, 17.978], [8.704, 2.162, 21.547], [0.968, 0.41, 23.309], [7.59, 7.411, 21.837], [4.102, 9.105, 13.731], [3.777, 7.408, 23.361], [10.176, 9.16, 22.946], [6.235, 5.517, 19.19], [8.703, 9.163, 21.56], [3.449, 5.659, 21.546], [4.977, 9.554, 15.492], [0.931, 2.16, 21.353], [2.031, 5.77, 17.548], [6.843, 5.964, 14.819], [0.923, 5.663, 21.357], [3.456, 2.158, 21.552], [6.218, 3.915, 23.309], [3.338, 0.446, 18.218], [3.777, 0.407, 23.365], [6.044, 9.355, 19.22], [5.023, 0.861, 19.022], [4.364, 6.024, 18.72], [4.148, 9.054, 18.729], [7.591, 0.412, 21.843], [2.098, 7.461, 19.759], [8.702, 5.662, 21.556], [6.217, 7.405, 23.305], [0.398, 8.294, 15.856], [7.588, 3.912, 21.837], [1.604, 3.494, 13.406], [4.924, 2.159, 22.942], [2.493, 10.302, 11.585], [6.178, 2.165, 21.359], [7.407, 3.968, 19.794], [0.967, 7.411, 23.319], [6.178, 9.155, 21.352], [2.339, 3.908, 21.836], [2.34, 0.408, 21.838], [6.738, 3.362, 15.46], [10.288, 1.306, 17.099], [4.278, 7.736, 16.268], [0.588, 2.223, 19.05], [5.911, 10.131, 12.046], [5.116, 3.643, 18.715], [2.341, 4.298, 14.924], [7.63, 7.598, 16.424], [1.77, 8.599, 12.905], [9.423, 7.099, 15.222], [5.866, 7.99, 12.857], [8.552, 4.169, 13.142], [3.467, 6.058, 14.91], [2.521, 2.298, 17.61], [9.313, 9.057, 17.015], [1.313, 1.144, 15.596], [4.078, 1.04, 12.738], [6.584, 8.61, 14.695], [8.895, 6.212, 13.39], [10.449, 2.67, 14.431]]}, "notes_on_the_results": {"known_limit": "Where our DFT code holds a lanthanide's 4f shell in the core, it uses pslibrary's PAW files with an added f projector. That projector was set by agreement with VASP, so a repeat in VASP isn't wholly independent. "}, "run_times": ["melt and quench of 2 cells with the learned potential PET-MAD, 64 runs (164 atoms): 3,252 to 5,712 s each on 4 vCPUs (AMD EPYC, Intel Xeon).", "r²SCAN relaxation in VASP, 128 runs (164 atoms): 1,380 to 11,804 s each on 16 vCPUs (AMD EPYC, Intel Xeon).", "HSE06 single point in VASP, 4 runs (164 atoms): 1,364 to 2,276 s each on 16 vCPUs (AMD EPYC)."]}